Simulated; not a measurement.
{"formula": "RbTlCaCl6", "space_group": "P312", "property": "spin–orbit splittings at the band edges", "method": {"name": "r²SCAN with spin–orbit coupling", "program": "dft", "known_error": "In our tests on 11 semiconductors with no atom heavier than tellurium, r²SCAN's split-off energies were typically 5% under the measured ones (in Carrier and Wei, arXiv:cond-mat/0403409), while its gaps are usually too narrow, and its spin splittings have had only one test against measurement (Sakano et al., arXiv:1205.3005)."}, "notes": ["The bands, and so the gap, were made self-consistent with spin–orbit coupling, with no atom moved.", "Coordinates of k are in the reciprocal axes of the conventional cell.", "The remaining notes are on the crystal's structure and ground state.", "The gap of a halide in r²SCAN+rVV10 is typically 25 to 35% too narrow, by our tests."], "values": {"r²SCAN_gap_without_the_coupling_eV": 2.96, "r²SCAN_gap_with_the_coupling_eV": 2.95, "valence_top_at": "near k = (0, 0, 0.42)", "conduction_bottom_at": "Γ", "valence_spin_splitting_meV": 14, "valence_spin_splitting_coefficient_α_eV_Å": 0.1, "conduction_spin_splitting_meV": 0, "conduction_spin_splitting_coefficient_α_eV_Å": "under 0.05"}, "structure": {"cell": {"a": 6.955, "c": 6.903}, "sites": [["Rb", "1a", 0, 0, 0], ["Tl", "1d", "1/3", "2/3", 0.5], ["Ca", "1f", "2/3", "1/3", 0.5], ["Cl", "6l", 0.0132, 0.3805, 0.2794]], "relaxed_in": "r²SCAN+rVV10", "starting_structure": "a calculated one from the Alexandria database"}, "ground_state": {"method": "r²SCAN+rVV10", "program": "dft", "energy_above_hull_meV_per_atom": 27, "magnetic_order": "none"}, "notes_on_the_results": {"notes": ["Without the coupling, neither edge is a threefold level that lies clear of the other bands, so no split-off energy is given.", "Spins at the valence edge: the band's two branches lie 14 meV apart. The edge lies 0.076 Å⁻¹ from A, where time reversal makes them meet, and 5.1 meV higher than the band there. Near A they part by 2αk, with a linear coefficient α of 0.10 eV Å along [0 0 1] and next to nothing across it. The spins keep mostly to one axis, along [0 0 1]. Their component along it makes up 100% of their squared length, with each direction of k weighted by its splitting squared. Rashba's pattern makes up 0% of the spins' squared length, with the same weights.", "Spins at the conduction edge: the band's two branches lie within 1 meV of each other. Near Γ they have no splitting that is linear in k, or one with a coefficient under 0.05 eV Å. The fit gives about 0.007, which is too small to be resolved here."]}, "run_times": {"this_property": ["r²SCAN single point, 2 runs (9 atoms): 8 s (4×4×4 k-mesh) and 18 s (150 k-points) on 4 vCPUs.", "r²SCAN single point with band energies, 2 runs (9 atoms, 4×4×4 k-mesh): 13 s (bands at 34 k-points) and 18 s (bands at 21 k-points) on 4 vCPUs.", "r²SCAN+SOC single point with band energies (9 atoms, 4×4×4 k-mesh, with a search for the band edges over many further k-points): 33 s on 16 vCPUs (Intel Xeon).", "Together these used 13 vCPU-minutes."]}}